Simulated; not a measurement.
{"formula": "Ni6InSi", "space_group": "P4/mmm", "property": "electric field gradients and quadrupole couplings", "method": {"name": "r²SCAN", "program": "our DFT code", "known_error": "In our tests on 74 crystals, none a known magnet or with a U, 83 quadrupole couplings lay typically 10% from the measured ones, but small ones can be far off, and in four salts with nearly degenerate d orbitals Fe's Mössbauer splittings were mostly 1.6 to 3 times too large."}, "notes": ["The gradients are for atoms at rest. Vzz is the tensor's principal value of largest size. A coupling is the size of eQVzz/h, for the isotope's tabulated quadrupole moment Q (Stone, IAEA, INDC(NDS)-0833, 2021). A site's number counts its element's sites in the structure's order.", "Spin–orbit coupling is left out, which can move the gradients at and beside In. In our tests it moved some heavy elements' by next to nothing, and Bi's in Bi₂Se₃ by over half.", "The gradients are those of the magnetic state, whose order, uneven filling of the orbitals or slight distortion can give a site a gradient or an asymmetry that the structure's symmetry forbids. Where it makes a site's atoms differ, the largest is given. An NQR line leaves out the hyperfine field of that order, which would split it."], "caution": "Some of these results are doubtful; see the notes after them.", "structure": {"cell": {"a": 3.603, "c": 7.099}, "sites": [["Ni", "1a", 0, 0, 0], ["Ni", "1b", 0, 0, 0.5], ["Ni", "4i", 0, 0.5, 0.2736], ["In", "1c", 0.5, 0.5, 0], ["Si", "1d", 0.5, 0.5, 0.5]], "relaxed_in": "r²SCAN", "starting_structure": "a calculated one, made by putting other elements into a structure from the Materials Project or the Crystallography Open Database and relaxing it with the learned potential PET-OMat"}, "values": {"sites": {"Ni1": {"Vzz_1e21_V_per_m2": -2.17, "asymmetry": 0.0, "isotope": "61Ni", "quadrupole_coupling_size_MHz": 8.48, "highest_NQR_line_MHz": 4.24}, "Ni2": {"Vzz_1e21_V_per_m2": -2.18, "asymmetry": 0.0, "isotope": "61Ni", "quadrupole_coupling_size_MHz": 8.53, "highest_NQR_line_MHz": 4.26}, "Ni3": {"Vzz_1e21_V_per_m2": -2.94, "asymmetry": 0.02, "isotope": "61Ni", "quadrupole_coupling_size_MHz": 11.5, "highest_NQR_line_MHz": 5.76}, "In": {"Vzz_1e21_V_per_m2": 3.38, "asymmetry": 0.0, "Vzz_axis": "along c", "isotope": "115In", "quadrupole_coupling_size_MHz": 63.1, "highest_NQR_line_MHz": 10.5}, "Si": {"Vzz_1e21_V_per_m2": -0.53, "asymmetry": 0.0}}}, "ground_state": {"method": "r²SCAN", "program": "our DFT code", "energy_above_hull_meV_per_atom": 39, "magnetic_order": "antiferromagnetic", "kind_of_order_is_decided_in_this_method": false}, "notes_on_the_results": {"notes": ["By Löwdin's projections, In's p orbital along the axis of Vzz holds 0.84 electrons, and the two across it 0.86 each on average. These counts move charge from anions to cations, so they compare only between sites with like neighbours, and to about 0.03 electron. In our tests an imbalance of under 0.2 electron followed the gradient poorly.", "The gradient at Ni1, Ni2 and Ni3 is less sure than the known error says. In our repeats of gradients over 0.3 × 10²¹ V/m² that passed our other checks, our DFT code's and VASP's sizes differed by over a quarter at 17 of 48 sites of Ni and 12 of 44 of Ir, against 4% of all others.", "At Ni1, Ni2, Ni3 and Si, a coarser mesh of k-points may change the gradient by up to a quarter, or by 0.04 × 10²¹ V/m² where it is small.", "The remaining notes are on the crystal's structure and ground state.", "The magnetic order is undecided, since the lowest states are too close to rank with confidence. DFT often gives a metal weak moments that the real one lacks, so this one's may not be real."]}, "run_times": {"this_property": ["Our DFT code, r²SCAN single point with electric field gradients, 2 runs (16 atoms, spin-polarised): 22 s (484 k-points) and 42 s (972 k-points) on 16 vCPUs (AMD EPYC).", "Our DFT code, r²SCAN single point (16 atoms, 484 k-points, spin-polarised): 28 s on 16 vCPUs (AMD EPYC).", "Together these used 25 vCPU-minutes."]}}